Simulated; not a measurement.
{"formula": "BaPdAuGaSn", "space_group": "P4/nmm", "property": "optical response and colour of a metal", "method": {"name": "r²SCAN", "program": "dft", "known_error": "In our tests on 21 metals, its reflectance near 633 nm missed the measured one by 4 percentage points in the median, but by 19 to 28 in copper, TiN and AuAl₂, and in an earlier test by 38 in VN."}, "notes": ["The spectrum is that of independent particles, without local fields or spin–orbit coupling. The free electrons' damping isn't calculated, but taken as 0.1 eV. The transitions between bands are smeared by 0.1 eV, and their lifetimes, which would smooth peaks and dips, are left out.", "A reflectance is a flat surface's at normal incidence, and the colour is that of its mirror reflection in daylight. They and ε are means over polarisations. The film is free-standing and has that mean ε, and the sunlight is AM1.5G. The sphere is far smaller than the wavelength, and a value for a range is a mean over photon energy.", "r²SCAN puts the filled d bands of Au too high, so any transitions from them begin too low, in a true metal by some tenths of an eV.", "The lowest plasmon is taken as the first energy at which ε₁ rises through zero with an ε₂ under 2, or under 5 if that zero is sharp. The strongest peak of energy loss can lie far higher. Over 8 eV ε₁ often grazes zero, so the plasmon can be many eV wide, and another zero could have counted. Its energy hasn't been tested against measurement."], "structure": {"origin_choice": 2, "cell": {"a": 4.69, "c": 10.863}, "sites": [["Ba", "2c", 0.25, 0.25, 0.2576], ["Pd", "2a", 0.75, 0.25, 0], ["Au", "2c", 0.25, 0.25, 0.6152], ["Ga", "2b", 0.75, 0.25, 0.5], ["Sn", "2c", 0.25, 0.25, 0.8821]], "relaxed_in": "r²SCAN", "starting_structure": "a calculated one from the Open Quantum Materials Database"}, "values": {"unscreened_plasma_energy_of_free_electrons_eV": 4.37, "least_unscreened_plasma_energy_over_polarisations_eV": 3.0, "polarisation_of_plasmon_and_onset": "across c", "lowest_plasmon_eV": 11.27, "interband_onset_eV": null, "reflectance_percent": {"450 nm": 47, "550 nm": 59, "633 nm": 66, "650 nm": 66}, "permittivity_at_633_nm": {"ε1": -9.9, "ε2": 14}, "interband_ε2": {"0.5 eV": 69, "0.75 eV": 40, "1 eV": 25, "1.25 eV": 25, "1.5 eV": 22, "2 eV": 12, "3 eV": 6.1, "5 eV": 6.1}, "plasmonic_quality_−ε1/ε2_at_633_nm": 0.73, "colour_CIELAB": {"L*": 82, "a*": 2, "b*": 12, "C*": 12}, "sunlight_absorbed_by_an_opaque_piece_percent": 37, "daylight_through_a_10_nm_film_percent": 38, "width_of_hyperbolic_range_eV": 0.0, "absorption_of_a_small_sphere_in_water_um2_per_um3": {"400 to 700 nm": 28, "700 to 1350 nm": 5.6}, "mean_interband_ε2_from_800_to_2500_nm": 33}, "ground_state": {"method": "r²SCAN", "program": "dft", "energy_above_hull_meV_per_atom": 57, "magnetic_order": "none"}, "notes_on_the_results": {"notes": ["The free electrons' plasma energy is 4.37 eV (4.9 across c and 3.0 along c). The plasmon is given for light polarised across c, where the crystal conducts best. That polarisation's ε₁ first rises through zero at 4.12 eV, but with an ε₂ of 5.0 that is too damped to count as a plasmon. With such a loss a zero counts only if its width is under a fifth of its energy, and this one's width is 2.42 eV. The lowest zero that is sharp, or has little loss, is the plasmon at 11.27 eV.", "For light polarised across c, the ε₂ of the transitions between bands is already over 1 at 0.3 eV, the lowest energy that is looked at, so no onset is given. A clear window, in which it stays under 1 just above the plasmon, is looked for only where the plasmon lies under 5 eV.", "At 633 nm, depending on the polarisation, it reflects 63% across c and 70% along c, a contrast of 7 points.", "The absorption of a small sphere of it in water has no strong, clear peak between 0.5 and 5 eV, but rises to 69 μm² per μm³ by 5 eV. The sphere's plasmon needs ε₁ near −3.5 and a small ε₂.", "From 2.80 eV to 4.12 eV, ε₁ is negative for one polarisation and positive for another, and that is the widest of several such stretches. But to count as hyperbolic it has to be larger in size than ε₂ in both, and no such range is 0.05 eV wide. Within that stretch it comes nearest at 2.96 eV, where ε is −4.2 + 6.9i across c and 2.2 + 5.0i along c."]}, "run_times": {"this_property": ["r²SCAN single point with independent-particle optics (10 atoms, 256 k-points, 128-point k-mesh for the optics, 165 bands, k·p interpolation between the k-points): 2.5 min on 4 vCPUs (Intel Xeon)."]}}